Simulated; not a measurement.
{"formula": "MgGa2S4", "space_group": "C2/c", "property": "dielectric response", "method": {"name": "r²SCAN perturbation theory, at 0 K", "program": "our DFT code", "known_error": "In our tests against measurements, in r²SCAN, electronic permittivities of main-group and closed-shell compounds were typically 4% too high (65 crystals), and static ones under 20 were 4% off (85, mostly measured at room temperature)."}, "notes": ["The indices and the reflectance, at normal incidence, hold well below the gap and above the vibrations, and the polarisability is by Clausius and Mossotti's relation. A single permittivity is a mean over directions, and the single index and the reflectance follow from the mean electronic permittivity. The principal indices are listed lowest first, and the birefringence is their spread.", "Tensors have x along a and y in the plane of a and b, and a Born tensor is that of the atom at its site's listed position, with a row for each direction of the field. An element's sites are numbered in the structure's order.", "The listed frequencies are harmonic, at Γ and transverse, with each degenerate set given once. Stability away from Γ wasn't calculated.", "The remaining notes are on the crystal's structure and ground state.", "The gap in r²SCAN is typically 20 to 30% too narrow, by our tests."], "caution": "Some of these results are doubtful; see the notes after them.", "values": {"static_permittivity": 9.27, "electronic_permittivity": 5.15, "ionic_permittivity": 4.13, "refractive_index": 2.27, "principal_refractive_indices": [2.227, 2.274, 2.305], "birefringence": 0.078, "reflectance_below_the_gap": 0.151, "electronic_polarisability_Å3_per_formula_unit": 20.4, "static_permittivity_tensor": [[9.23, 0, -0.28], [0, 9.53, 0], [-0.28, 0, 9.06]], "electronic_permittivity_tensor": [[4.96, 0, -0.03], [0, 5.17, 0], [-0.03, 0, 5.31]], "born_charges_e": [{"site": "Mg1", "mean": 2.21, "tensor": [[2.06, 0, -0.07], [0, 2.39, 0], [-0.12, 0, 2.19]]}, {"site": "Mg2", "mean": 2.58, "tensor": [[2.73, 0, 0.1], [0, 2.63, 0], [0.18, 0, 2.37]]}, {"site": "Mg3", "mean": 2.36, "tensor": [[2.39, 0, 0.06], [0, 2.47, 0], [-0.08, 0, 2.23]]}, {"site": "Ga1", "mean": 2.48, "tensor": [[1.88, 0.12, 0], [-0.64, 2.76, -0.43], [-0.05, 0.2, 2.81]]}, {"site": "Ga2", "mean": 2.59, "tensor": [[2.53, 0.39, -0.24], [-0.27, 2.53, 0.01], [-0.19, -0.02, 2.7]]}, {"site": "Ga3", "mean": 2.53, "tensor": [[2.3, 0.09, -0.19], [-0.04, 2.6, -0.03], [-0.18, 0.06, 2.69]]}, {"site": "S1", "mean": -1.83, "tensor": [[-2.14, -0.01, -0.21], [0.03, -1.71, 0.02], [-0.17, 0.01, -1.63]]}, {"site": "S2", "mean": -1.92, "tensor": [[-2.36, -0.01, -0.21], [0.18, -1.73, 0.09], [-0.16, 0.03, -1.67]]}, {"site": "S3", "mean": -1.87, "tensor": [[-1.46, -0.82, 0.11], [-0.59, -1.83, 0.2], [0.04, -0.06, -2.33]]}, {"site": "S4", "mean": -1.91, "tensor": [[-2.27, -0.48, -0.06], [-0.16, -1.96, 0.3], [-0.05, 0.08, -1.49]]}, {"site": "S5", "mean": -1.8, "tensor": [[-0.96, -0.23, 0.37], [0.04, -2.21, 0], [0.36, -0.08, -2.24]]}, {"site": "S6", "mean": -1.85, "tensor": [[-1.11, -0.09, 0.38], [0.06, -2.2, 0.02], [0.42, 0.01, -2.23]]}], "infrared_active_frequencies_cm-1": [69, 74, 82, 84, 85, 95, 97, 100, 104, 110, 111, 117, 120, 124, 126, 136, 144, 146, 155, 156, 166, 178, 189, 192, 193, 216, 228, 233, 248, 249, 250, 255, 265, 272, 273, 279, 285, 292, 294, 304, 309, 310, 314, 317, 322, 334, 334, 338, 342, 345, 350, 353, 367, 380, 384, 385, 392, 404, 414, 428], "permittivity_that_each_adds": [0.0, 0.01, 0.0, 0.06, 0.27, 0.13, 0.12, 0.02, 0.0, 0.0, 0.01, 0.01, 0.01, 0.01, 0.01, 0.01, 0.01, 0.01, 0.0, 0.02, 0.01, 0.17, 0.02, 0.02, 0.02, 0.0, 0.13, 0.26, 0.06, 0.11, 0.04, 0.18, 0.11, 0.08, 0.12, 0.18, 0.28, 0.15, 0.25, 0.02, 0.04, 0.23, 0.01, 0.22, 0.06, 0.05, 0.03, 0.1, 0.0, 0.03, 0.01, 0.01, 0.08, 0.11, 0.02, 0.07, 0.0, 0.0, 0.12, 0.0], "other_optical_frequencies_cm-1": [58, 65, 74, 81, 89, 94, 102, 108, 109, 110, 112, 115, 116, 120, 121, 130, 131, 134, 137, 147, 155, 168, 172, 175, 177, 186, 189, 197, 201, 218, 223, 235, 246, 261, 265, 273, 274, 281, 282, 283, 293, 296, 302, 309, 310, 312, 321, 321, 325, 333, 348, 349, 358, 359, 359, 372, 376, 381, 387, 394, 399, 414, 450], "highest_polar_longitudinal_frequency_cm-1": 444}, "structure": {"cell": {"a": 12.861, "b": 22.63, "c": 6.411, "beta": 108.52}, "sites": [["Mg", "4e", 0, 0.044, 0.25], ["Mg", "4e", 0, 0.2188, 0.25], ["Mg", "4e", 0, 0.8699, 0.25], ["Ga", "8f", 0.1859, 0.2996, 0.8546], ["Ga", "8f", 0.2107, 0.3748, 0.3838], ["Ga", "8f", 0.215, 0.4597, 0.8849], ["S", "8f", 0.1061, 0.0442, 0.9802], ["S", "8f", 0.1078, 0.1325, 0.4803], ["S", "8f", 0.117, 0.3025, 0.4894], ["S", "8f", 0.1281, 0.217, 0.9959], ["S", "8f", 0.13, 0.3821, 0.0029], ["S", "8f", 0.1384, 0.4594, 0.5022]], "relaxed_in": "r²SCAN", "starting_structure": "a calculated one from the Materials Project"}, "ground_state": {"method": "r²SCAN", "program": "our DFT code", "energy_above_hull_meV_per_atom": 0, "magnetic_order": "none"}, "notes_on_the_results": {"notes": ["The k-mesh may be coarse for the vibrations. It wasn't refined further, since a small error in their forces would change the static permittivity by under 4%.", "Of the 4.13 that the ions add to the mean permittivity, 0.28 comes from the vibration at 285 cm⁻¹ (kinetic energy 60% S and 31% Mg). The lowest vibration that adds 0.1 or more is at 85 cm⁻¹ (70% S and 24% Ga), and adds 0.27. The polar vibrations' mean frequency, weighted by what each adds and taken over inverse squares, is 184 cm⁻¹. That leaves out those under 85 cm⁻¹, which together add only 0.07.", "The lowest optical vibration's kinetic energy is 70% Ga and 29% S, and the highest one's 77% S and 23% Ga.", "The structure's symmetry forbids piezoelectricity.", "The remaining notes are on the crystal's structure and ground state.", "Only estimates put some other structures of this formula higher, so one may still be lower. They rest partly on a stored DFT result in ABINIT's r²SCAN, shifted by a fit to the scale of our DFT code's r²SCAN, and partly on a structure that a learned potential relaxed, and DFT didn't."]}, "run_times": {"this_property": ["Our DFT code, r²SCAN DFPT Γ-point phonons, permittivity and Born charges with their ground state (42 atoms, 20 k-points, further k-points of its own for the field's response): 6.0 min on 16 vCPUs (Intel Xeon)."]}}